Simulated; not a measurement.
{"formula": "C16H36Ag2N4O5", "space_group": "C2", "property": "surface energy and band edges", "of": {"face": "(0 0 1)", "termination": "H, with H at 0.35 Å, CH at 0.93 Å, CH (out of CH2) at 1.18 Å and H at 1.98 Å beneath it as cut"}, "method": {"name": "r²SCAN+rVV10 on a slab, with HSE06 for the band edges that are marked so", "program": "dft", "known_error": "In our tests on ten faces, ionisation energies were on average 0.4 eV off in HSE06 and 0.8 in r²SCAN, and up to 1.1 and 1.7 too low (MgO), and seven faces' affinities 0.3 and 0.4 eV off on average, and up to 0.9 and 1.2; the surface energy is untested."}, "notes": ["Layers, chains or molecules can stay where the learned potential left them, with forces under the limit, so the outer atoms' moves are unsure.", "The cut isn't flat, but goes round some atoms.", "The cut breaks no bond between nearest neighbours.", "The slab is bare and stoichiometric. A learned potential (PET-OMat) chose its cut and starting positions, from which r²SCAN+rVV10 relaxed it, with its middle held. A reconstruction may have been missed.", "The remaining notes are on the crystal's structure and ground state.", "r²SCAN+rVV10 puts Cu's and Ag's filled d levels too high, so such a compound's gap is typically 0.6 to 1.1 eV too narrow, and can close."], "values": {"surface_energy_J_per_m2": 0.09, "ionisation_energy_eV": 4.55, "electron_affinity_eV": 0.38, "ionisation_energy_hse06_eV": 5.29, "electron_affinity_hse06_eV": -0.09, "tensile_surface_stress_averaged_over_directions_N_per_m": 0.0, "outer_atoms_move_out_from_slab_middle_A": {"H": -0.01}}, "structure": {"cell": {"a": 19.713, "b": 5.146, "c": 13.553, "beta": 128.69}, "sites": [["Ag", "4c", 0.1675, -0.0044, 0.0795], ["C", "4c", 0.0065, 0.5055, 0.272], ["C", "4c", 0.0358, 0.2846, 0.8228], ["C", "4c", 0.1046, 0.0116, 0.5427], ["C", "4c", 0.1433, 0.1462, 0.6682], ["C", "4c", 0.172, 0.9889, 0.5221], ["C", "4c", 0.2087, 0.4789, 0.2439], ["C", "4c", 0.2246, 0.0069, 0.778], ["C", "4c", 0.2479, 0.3439, 0.3687], ["O", "2a", 0, 0.7914, 0], ["O", "4c", 0.0122, 0.1321, 0.1726], ["O", "4c", 0.1179, 0.271, 0.8951], ["N", "4c", 0.1321, 0.3356, 0.1389], ["N", "4c", 0.2369, 0.6447, 0.102], ["H", "4c", -0.0092, 0.6767, 0.7735], ["H", "4c", 0.0034, 0.9075, 0.0603], ["H", "4c", 0.0321, 0.5589, 0.6986], ["H", "4c", 0.0476, 0.1185, 0.465], ["H", "4c", 0.0727, 0.4562, 0.354], ["H", "4c", 0.0817, 0.8169, 0.5426], ["H", "4c", 0.0922, 0.4603, 0.0655], ["H", "4c", 0.0966, 0.1554, 0.6863], ["H", "4c", 0.096, 0.2746, 0.1655], ["H", "4c", 0.1443, 0.8962, 0.4315], ["H", "4c", 0.1605, 0.3477, 0.6655], ["H", "4c", 0.1892, 0.6775, 0.2479], ["H", "4c", 0.1916, 0.185, 0.5175], ["H", "4c", 0.1952, 0.5243, 0.0269], ["H", "4c", 0.1983, 0.331, 0.3811], ["H", "4c", 0.2062, 0.8081, 0.7842], ["H", "4c", 0.214, 0.1913, 0.9014], ["H", "4c", 0.2352, 0.6432, 0.6359]], "relaxed_in": "r²SCAN+rVV10", "starting_structure": "a measured one from the Crystallography Open Database", "slab": {"atoms": 126, "thickness_A": 21.2, "surface_cell": {"a": 5.15, "b": 10.19, "gamma": 104.6}}}, "ground_state": {"method": "r²SCAN+rVV10", "program": "dft", "energy_above_hull_meV_per_atom": 95, "magnetic_order": "none"}, "run_times": {"this_property": ["The learned potential PET-OMat, first guess at the structure, which DFT may not use (63 atoms): 28 s on 4 vCPUs (Intel Xeon).", "The learned potential PET-OMat, screening and relaxations of candidate slabs, 4 runs: from 5.5 min (at most 128 atoms, 1 face) to 21 min (at most 200 atoms, 9 faces) on 16 vCPUs, summing to 48 min.", "r²SCAN+rVV10 relaxation in a fixed cell, 6 runs (8 k-points, cell with vacuum): from 75 s (126 atoms, 10 steps) to 3.0 min (189 atoms, 9 steps) on 16 vCPUs, summing to 10 min.", "r²SCAN+rVV10 single point, 12 runs: from 12 s (126 atoms, 3 k-points, cell with vacuum) to 85 s (189 atoms, 8 k-points, cell with vacuum) on 16 vCPUs, summing to 7.0 min.", "r²SCAN+rVV10 single point with band energies, 5 runs: from 9 s (63 atoms, 16 k-points, bands at 1 k-point) to 2.0 min (126 atoms, 8 k-points, bands at 18 k-points, cell with vacuum) on 16 vCPUs, summing to 5.5 min.", "HSE06 single point with band energies (63 atoms, 16 k-points, bands at 3 k-points): 95 s on 16 vCPUs (Intel Xeon).", "HSE06 single point, 3 runs (cell with vacuum): from 57 s (63 atoms, 9 k-points) to 1.7 min (126 atoms, 9 k-points) on 16 vCPUs (AMD EPYC), summing to 3.8 min.", "Together these used 20 vCPU-hours.", "These runs were for 3 cuts of its faces together."]}}